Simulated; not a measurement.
{"formula": "CoNi3", "space_group": "Pm-3m", "property": "plasma frequency and Fermi velocity", "method": {"name": "r²SCAN", "program": "The DFT code and BoltzTraP2 26.3.1", "known_error": "In our tests on 28 metals, its plasma frequencies missed the measured ones by 13% in the median and were mostly too high, most of all in the magnets Fe and FeSn, at 1.7 and 2.6 times the measured."}, "notes": ["BoltzTraP2 interpolated the bands from 1015 irreducible k-points. The sums over the Fermi surface are at 300 K, without spin–orbit coupling. The plasma frequency is Drude's, unscreened. All electrons are taken to have one mean free path λ, which isn't calculated. Correlations that make electrons heavier are left out.", "These are the figures of the magnetic order that is given, and can change much with that order.", "The remaining notes are on the crystal's structure and ground state.", "r²SCAN puts the magnetic metals Cr, Fe and Co too low in energy beside many of their compounds, so one that has been made can seem unstable, most of all where that element is among its competing phases.", "r²SCAN can give a metal moments that are too large, or that the real one lacks, and can choose the wrong order."], "values": {"plasma_frequency_eV": 7.16, "rms_fermi_velocity_1e5_m_per_s": 3.99, "resistivity_times_mean_free_path_1e-16_ohm_m2": 5.25, "spin_polarisation_of_current_percent": 46}, "structure": {"cell": {"a": 3.492}, "sites": [["Co", "1a", 0, 0, 0], ["Ni", "3c", 0, 0.5, 0.5]], "relaxed_in": "r²SCAN", "starting_structure": "a calculated one from the Materials Project"}, "ground_state": {"method": "r²SCAN", "program": "dft", "energy_above_hull_meV_per_atom": 29, "magnetic_order": "ferromagnetic"}, "notes_on_the_results": {"notes": ["The mean plasma frequency is 6.11 eV for the majority spin and 3.73 eV for the minority spin, which add in squares. In these sums the two spins have 0.14 and 1.18 states per eV and atom, with root-mean-square velocities of 10.5 and 2.20 × 10⁵ m/s. With one relaxation time, the current's spin polarisation is 46%, in favour of the majority spin.", "The remaining notes are on the crystal's structure and ground state.", "Another structure of this formula, one built by analogy with a form of CoPt₃, in space group R-3m, lies 13 meV per atom below the crystal."]}, "run_times": {"this_property": ["r²SCAN single point with band energies, 6 runs (4 atoms, 5,324 k-points, spin-polarised): from 27 s (bands at 84 k-points) to 36 s (bands at 408 k-points) on 4 vCPUs (Intel Xeon), summing to 3.2 min.", "r²SCAN single point with band energies, 2 runs (4 atoms, 5,324 k-points, spin-polarised): 8 s (bands at 508 k-points) and 19 s (bands at 507 k-points) on 16 vCPUs (Intel Xeon).", "BoltzTraP2, band interpolation and Boltzmann transport, 4 runs (4 atoms, 14 bands): from 32 s (168 irreducible k-points) to 58 s (1,015 irreducible k-points) on 4 vCPUs (AMD EPYC), summing to 2.7 min.", "Together these used 31 vCPU-minutes."]}}